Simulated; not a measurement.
{"formula": "Al2GeO5", "space_group": "Pnnm", "property": "electronic permittivity and Born charges", "method": {"name": "HSE06 perturbation theory, with the ions held, on the structure from r²SCAN", "program": "dft", "known_error": "In our tests of HSE06 on 19 crystals without moments, the electronic permittivity was typically 2% from the measured one, and at worst 35% too low."}, "notes": ["The indices and the reflectance, at normal incidence, hold well below the gap and above the vibrations, and the polarisability is by Clausius and Mossotti's relation. A single permittivity is a mean over directions, and the single index and the reflectance follow from the mean electronic permittivity. The principal indices are listed lowest first, and the birefringence is their spread.", "Tensors have x along a and y in the plane of a and b, and a Born tensor is that of the atom at its site's listed position, with a row for each direction of the field. An element's sites are numbered in the structure's order.", "The structure's stability wasn't tested in HSE06.", "The remaining notes are on the crystal's structure and ground state.", "The gap in r²SCAN is typically 20 to 30% too narrow, by our tests."], "caution": "The crystal's structure or ground state is in some doubt; see the notes after the results.", "structure": {"cell": {"a": 7.933, "b": 8.048, "c": 5.664}, "sites": [["Al", "4e", 0, 0, 0.2431], ["Al", "4g", 0.1287, 0.3622, 0], ["Ge", "4g", 0.2461, 0.7531, 0], ["O", "4g", 0.0717, 0.1387, 0], ["O", "4g", 0.0973, 0.5969, 0], ["O", "4g", 0.4328, 0.6359, 0], ["O", "8h", 0.2281, 0.8775, 0.2512]], "relaxed_in": "r²SCAN", "starting_structure": "a calculated one from the Alexandria database"}, "values": {"electronic_permittivity": 2.78, "refractive_index": 1.67, "principal_refractive_indices": [1.658, 1.669, 1.675], "birefringence": 0.016, "reflectance_below_the_gap": 0.063, "electronic_polarisability_Å3_per_formula_unit": 8.04, "electronic_permittivity_tensor": [[2.79, 0, 0], [0, 2.8, 0], [0, 0, 2.75]], "born_charges_e": [{"site": "Al1", "mean": 3.02, "tensor": [[2.96, 0.04, 0], [-0.45, 2.97, 0], [0, 0, 3.12]]}, {"site": "Al2", "mean": 2.94, "tensor": [[3.0, 0.2, 0], [-0.04, 3.13, 0], [0, 0, 2.69]]}, {"site": "Ge", "mean": 3.27, "tensor": [[3.29, -0.35, 0], [-0.46, 3.32, 0], [0, 0, 3.2]]}, {"site": "O1", "mean": -1.87, "tensor": [[-1.61, -0.2, 0], [-0.12, -2.16, 0], [0, 0, -1.85]]}, {"site": "O2", "mean": -1.84, "tensor": [[-2.14, -0.14, 0], [-0.1, -2.3, 0], [0, 0, -1.07]]}, {"site": "O3", "mean": -1.87, "tensor": [[-1.9, 0.78, 0], [0.4, -1.79, 0], [0, 0, -1.93]]}, {"site": "O4", "mean": -1.82, "tensor": [[-1.8, 0.32, -0.35], [0.37, -1.59, -0.42], [-0.31, -0.34, -2.08]]}]}, "ground_state": {"method": "r²SCAN", "program": "dft", "energy_above_hull_meV_per_atom": 22, "magnetic_order": "none"}, "notes_on_the_results": {"notes": ["The remaining notes are on the crystal's structure and ground state.", "The crystal lies 22 meV per atom above another structure of this formula, one built by analogy with a form of Al₂SiO₅, in space group P-1."]}, "run_times": {"this_property": ["HSE06 single point (32 atoms, 8 k-points): 55 s on 16 vCPUs (AMD EPYC).", "HSE06 DFPT permittivity and Born charges with their ground state (32 atoms, 8 k-points): 6.4 min on 16 vCPUs (AMD EPYC).", "Together these used 2.0 vCPU-hours."]}}